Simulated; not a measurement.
{"formula": "C8H16Au2N8Zn", "space_group": "C2/m", "property": "dielectric response", "method": {"name": "r²SCAN perturbation theory for the field, and r²SCAN+rVV10 finite displacements for the vibrations, at 0 K", "program": "dft", "known_error": "In our tests against measurements, in r²SCAN, electronic permittivities under 5, in transition metals' compounds, were typically 10% off (4 crystals), and static ones under 20 were 4% off (85, mostly measured at room temperature), but no tested crystal was molecular or hydrogen-bonded."}, "notes": ["Harmonic stretches of bonds to H lie several per cent above the real ones.", "Any group that turns in the real crystal, and would add to the static permittivity, is held here in one orientation.", "The indices and the reflectance, at normal incidence, hold well below the gap and above the vibrations, and the polarisability is by Clausius and Mossotti's relation. A single permittivity is a mean over directions, and the single index and the reflectance follow from the mean electronic permittivity. The principal indices are listed lowest first, and the birefringence is their spread.", "Tensors have x along a and y in the plane of a and b, and a Born tensor is that of the atom at its site's listed position, with a row for each direction of the field. An element's sites are numbered in the structure's order.", "The listed frequencies are harmonic, at Γ and transverse, with each degenerate set given once. Stability away from Γ wasn't calculated.", "The values leave out spin–orbit coupling.", "The remaining notes are on the crystal's structure and ground state.", "The gap in r²SCAN+rVV10 is typically 20 to 30% too narrow, by our tests.", "With spin–orbit coupling a gap in r²SCAN+rVV10 is usually too narrow, so it needn't be nearer the real one than the gap without."], "values": {"static_permittivity": 5.47, "electronic_permittivity": 3.28, "ionic_permittivity": 2.19, "refractive_index": 1.81, "principal_refractive_indices": [1.702, 1.732, 1.987], "birefringence": 0.285, "reflectance_below_the_gap": 0.083, "electronic_polarisability_Å3_per_formula_unit": 36.9, "static_permittivity_tensor": [[6.93, 0, -1.43], [0, 4.49, 0], [-1.43, 0, 4.99]], "electronic_permittivity_tensor": [[3.31, 0, -0.51], [0, 3.0, 0], [-0.51, 0, 3.54]], "born_charges_e": [{"site": "Zn", "mean": 2.31, "tensor": [[2.69, 0, -0.15], [0, 2.57, 0], [0.31, 0, 1.66]]}, {"site": "Au1", "mean": 0.34, "tensor": [[-0.11, 0, -0.64], [0, 0.39, 0], [-0.29, 0, 0.73]]}, {"site": "Au2", "mean": 0.37, "tensor": [[0.27, 0, -0.4], [0, -0.24, 0], [-0.27, 0, 1.08]]}, {"site": "C1", "mean": -0.09, "tensor": [[-0.34, 0, 0.17], [0, 0.58, 0], [0.26, 0, -0.52]]}, {"site": "C2", "mean": 0.0, "tensor": [[0.64, 0, 0.55], [0, -0.13, 0], [0.28, 0, -0.51]]}, {"site": "C3", "mean": 0.35, "tensor": [[0.15, -0.09, -0.01], [-0.02, 0.56, -0.24], [-0.02, -0.16, 0.35]]}, {"site": "N1", "mean": -0.71, "tensor": [[-0.57, 0, 0.04], [0, -1.1, 0], [0.04, 0, -0.45]]}, {"site": "N2", "mean": -0.85, "tensor": [[-1.51, 0, -0.01], [0, -0.54, 0], [-0.24, 0, -0.51]]}, {"site": "N3", "mean": -0.84, "tensor": [[-0.67, 0.06, -0.06], [0, -1.15, -0.05], [-0.09, 0.03, -0.71]]}, {"site": "H1", "mean": 0.35, "tensor": [[0.36, 0.01, -0.01], [-0.11, 0.41, 0.13], [-0.06, 0.07, 0.27]]}, {"site": "H2", "mean": -0.05, "tensor": [[0.09, -0.01, -0.05], [-0.06, -0.25, -0.11], [-0.05, -0.06, 0]]}, {"site": "H3", "mean": 0.01, "tensor": [[-0.07, 0.05, 0.08], [-0.03, 0.07, -0.04], [0.06, -0.01, 0.05]]}, {"site": "H4", "mean": 0.25, "tensor": [[0.32, -0.14, -0.03], [-0.07, 0.28, 0.05], [0.04, 0.01, 0.16]]}], "infrared_active_frequencies_cm-1": [38, 40, 53, 63, 64, 75, 83, 107, 115, 143, 157, 163, 218, 227, 258, 329, 332, 414, 422, 427, 428, 432, 437, 441, 501, 570, 661, 880, 880, 968, 985, 1023, 1073, 1086, 1136, 1287, 1294, 1343, 1386, 1407, 1481, 1484, 1619, 1624, 2187, 2192, 3032, 3037, 3083, 3098, 3422, 3426, 3511, 3514], "permittivity_that_each_adds": [0.17, 0.15, 0.44, 0.39, 0.11, 0.04, 0.04, 0.13, 0.08, 0.15, 0.11, 0.01, 0.01, 0.11, 0.04, 0.02, 0.0, 0.02, 0.01, 0.0, 0.01, 0.0, 0.0, 0.0, 0.02, 0.01, 0.03, 0.0, 0.0, 0.02, 0.04, 0.0, 0.0, 0.0, 0.0, 0.0, 0.0, 0.0, 0.0, 0.0, 0.0, 0.0, 0.0, 0.0, 0.0, 0.0, 0.0, 0.0, 0.0, 0.0, 0.0, 0.0, 0.0, 0.0], "other_optical_frequencies_cm-1": [46, 73, 92, 115, 124, 173, 194, 208, 219, 237, 310, 310, 324, 329, 340, 434, 451, 478, 499, 597, 622, 865, 881, 977, 1025, 1032, 1069, 1101, 1131, 1292, 1302, 1338, 1380, 1408, 1479, 1483, 1619, 1627, 2208, 2212, 3031, 3036, 3085, 3100, 3421, 3430, 3511, 3514], "highest_polar_longitudinal_frequency_cm-1": 3515}, "structure": {"cell": {"a": 10.383, "b": 13.021, "c": 6.194, "beta": 121.41}, "sites": [["Zn", "2a", 0, 0, 0], ["Au", "2b", 0, 0.5, 0], ["Au", "2d", 0, 0.5, 0.5], ["C", "4h", 0, 0.3479, 0.5], ["C", "4i", 0.2842, 0, 0.8949], ["C", "8j", 0.0847, 0.2156, 0.0929], ["N", "4h", 0, 0.2587, 0.5], ["N", "4i", 0.1615, 0, 0.8541], ["N", "8j", 0.1234, 0.1226, 0.2502], ["H", "8j", 0.0913, 0.1328, 0.3788], ["H", "8j", 0.119, 0.2859, 0.206], ["H", "8j", 0.1433, 0.2122, -0.0107], ["H", "8j", 0.2368, 0.1114, 0.3484]], "relaxed_in": "r²SCAN+rVV10", "starting_structure": "a measured one from the Crystallography Open Database"}, "ground_state": {"method": "r²SCAN+rVV10", "program": "dft", "energy_above_hull_meV_per_atom": 156, "magnetic_order": "none"}, "notes_on_the_results": {"notes": ["Of the 2.19 that the ions add to the mean permittivity, 0.44 comes from the vibration at 53 cm⁻¹ (kinetic energy 33% Au, 29% Zn, 21% N and 13% C) and 0.39 from that at 63 cm⁻¹ (57% Au and 29% Zn). The lowest vibration that adds 0.1 or more is at 38 cm⁻¹ (41% Au, 29% Zn, 15% N and 11% C), and adds 0.17. The polar vibrations' mean frequency, weighted by what each adds and taken over inverse squares, is 64 cm⁻¹.", "The lowest optical vibration's kinetic energy is 41% Au, 29% Zn, 15% N and 11% C, and the highest one's 92% H.", "The structure's symmetry forbids piezoelectricity.", "The remaining notes are on the crystal's structure and ground state.", "Its volume ends 7% smaller than in the measured structure from which it began. The calculation leaves out thermal and zero-point expansion."]}, "run_times": {"this_property": ["r²SCAN+rVV10 finite-difference Γ-point phonons with their ground state (35 atoms, 45 k-points): 6.5 min on 16 vCPUs (Intel Xeon).", "r²SCAN DFPT permittivity and Born charges with their ground state (35 atoms, 45 k-points, 441-point k-mesh for the density and further k-points of its own for the field's response): 6.3 min on 16 vCPUs (Intel Xeon).", "Together these used 3.4 vCPU-hours."]}}